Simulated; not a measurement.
{"material": "amorphous Zr₀.₆Si₀.₄O₂ on monolayer WSe₂", "family": "amorphous insulators on monolayer channels", "design": {"channel": "WSe2", "host": "Zr", "guest": "Si", "share": 0.4, "nitrogen": 0}, "what": "one periodic stack of amorphous Zr₀.₆Si₀.₄O₂ and monolayer WSe₂, with two interfaces", "formula": "W12Zr25H8O88Se24Si17", "method": "A stack is periodic, with one perfect trigonal prismatic sheet of 12 formula units between the two faces of a film of the insulator. The film was melted and quenched alone by the learned potential PET-MAD, with every mass set to 25 u, and four hydrogens on each face, which extra anions balance (two H₂O in an oxide). Restraints kept it within 21 Å, the anions apart, and each hydrogen on an anion near its face. That potential, with D3's dispersion, laid the sheet on the film and set the stack's height. Then r²SCAN+rVV10 relaxed its atoms for up to about eight steps at Γ, and r²SCAN at one other k-point lined up the sheet and the film's middle by the potentials at their atoms. The insulator's edges are medians over 6 cells of the glass alone, which PET-MAD quenched and r²SCAN relaxed. They are from PBE0 with 1/ε∞ of exact exchange, in one snapshot of PET-MAD's zero-point and 300 K vibrations. The sheet is cut from the 2H crystal, as r²SCAN+rVV10 relaxes that. Its edges are the free sheet's in HSE06, each moved as spin–orbit coupling moves r²SCAN's. The code is our DFT code, but for the crystal, the spin–orbit shifts and the glass's ε∞, which are VASP's.", "check_against_measurements": {"summary": "This method failed its check, against 20 barriers for holes by photoemission on MoS₂ and WS₂ of one or more layers. A change of insulator was 1.31 eV off (root mean square), where 0.5 was allowed and predicting no change gives 1.28. The values were 1.0 eV off, and the worst, one each of TiO₂ and ZnO, 2.5 eV. Three changes of channel on silica were 0.95 eV off, against 0.57. Six conduction edges by internal photoemission were from 0.4 eV too low to 1.4 eV too high. These figures are from before hydrogen was tethered to the anions in the melt. The channel's gap, which the barrier for electrons subtracts, is unchecked, as are the density, the permittivity and the bonds.", "properties": {}}, "caveats": ["The barriers rest on the dipoles of the film's faces, which the potential and the assumed amount of hydrogen set, and the standard errors leave that out. The potential feels no long-range field, and nothing keeps a film unpolarised. So a stack's barriers are for the film's middle, between faces whose own can differ by 2 eV. An insulator that is grown on a sheet may meet it quite differently, and its screening of the sheet's gap isn't included.", "A stack has a gap if r²SCAN gives it over 0.3 eV at its one k-point. The others are averaged in, and the mean is unsound if they are the majority.", "By our own rule, a cell is partly crystallised if its cations' strongest Bragg peak is over half a perfect crystal's. Glassy ones have 0.15 to 0.4 of it, and some lie between.", "The hybrid's gaps of these glasses can miss those of real films by about 2 eV either way. Silica's is 9.9 eV against a measured 8.9 (Afanas'ev and Stesmans, 2000).", "The quick quench leaves defects in some films, such as molecules of water, or silicon with under four anions."], "this_stack": {"electron_barrier_ev": 1.126, "hole_barrier_ev": 3.839, "r2scan_gap_at_one_k_point_ev": 2.305}, "mean_of_all_stacks": {"electron_barrier_ev": 1.179, "hole_barrier_ev": 3.785, "percent_with_a_gap": 100.0}, "partly_crystallised": false, "strongest_bragg_peak_of_the_cations": 0.243, "closest_pair_across_without_hydrogen": {"atoms": "Se–O", "angstrom": 3.12}, "hydrogens_on_no_anion": 0, "oxygens_with_two_or_more_hydrogens": 1, "silicons_with_under_four_anions": 0, "quench_ps": 14.1, "structure_from_learned_potential": {"lattice_angstrom": [[11.424, 0.0, 0.0], [-5.712, 9.894, 0.0], [0.0, 0.0, 26.57]], "sites_fractional": [["W", 0.1421, 0.661, 0.0706], ["Se", 0.807, 0.3287, 0.0076], ["Se", 0.8078, 0.3268, 0.1333], ["W", 0.3084, 0.9943, 0.0703], ["Se", 0.9741, 0.6594, 0.0089], ["Se", 0.9755, 0.6615, 0.1335], ["W", 0.1421, 0.1609, 0.0695], ["Se", 0.808, 0.8257, 0.0077], ["Se", 0.8088, 0.8288, 0.1331], ["W", 0.3083, 0.4945, 0.0701], ["Se", 0.9747, 0.1609, 0.0071], ["Se", 0.973, 0.1609, 0.1306], ["W", 0.4748, 0.8274, 0.0702], ["Se", 0.142, 0.495, 0.0073], ["Se", 0.141, 0.4934, 0.1326], ["W", 0.4744, 0.3273, 0.071], ["Se", 0.1414, 0.9933, 0.0074], ["Se", 0.1423, 0.9958, 0.1328], ["W", 0.6411, 0.6613, 0.0712], ["Se", 0.3092, 0.328, 0.0074], ["Se", 0.3072, 0.3272, 0.1325], ["W", 0.8065, 0.9927, 0.0695], ["Se", 0.4757, 0.661, 0.0076], ["Se", 0.4737, 0.6608, 0.1333], ["W", 0.6414, 0.1608, 0.0702], ["Se", 0.3081, 0.8272, 0.0076], ["Se", 0.3087, 0.8281, 0.133], ["W", 0.8072, 0.4937, 0.0714], ["Se", 0.4749, 0.1616, 0.0077], ["Se", 0.4752, 0.1605, 0.1329], ["W", 0.9752, 0.8278, 0.0707], ["Se", 0.6403, 0.4946, 0.0097], ["Se", 0.6406, 0.4941, 0.1341], ["W", 0.9741, 0.3287, 0.0695], ["Se", 0.6408, 0.994, 0.0071], ["Se", 0.6415, 0.9941, 0.1327], ["O", 0.8519, 0.0638, 0.2977], ["Zr", 0.7342, 0.9287, 0.6216], ["Zr", 0.0828, 0.1679, 0.61], ["O", 0.3051, 0.732, 0.7817], ["O", 0.9098, 0.2049, 0.3823], ["Si", 0.0862, 0.7342, 0.6975], ["Zr", 0.2252, 0.5118, 0.5206], ["O", 0.7619, 0.78, 0.6753], ["O", 0.7973, 0.8754, 0.3837], ["Si", 0.7285, 0.3429, 0.3405], ["Zr", 0.4693, 0.4233, 0.5855], ["Zr", 0.1505, 0.8401, 0.4661], ["O", 0.6077, 0.5902, 0.536], ["O", 0.9192, 0.3879, 0.4669], ["Zr", 0.8223, 0.6801, 0.53], ["O", 0.2087, 0.2821, 0.432], ["O", 0.1034, 0.4538, 0.8289], ["Si", 0.5277, 0.1826, 0.5128], ["Zr", 0.7952, 0.1602, 0.7264], ["Si", 0.2697, 0.2561, 0.7553], ["Zr", 0.8029, 0.4582, 0.7474], ["O", 0.9894, 0.6503, 0.7452], ["O", 0.1446, 0.1797, 0.7918], ["O", 0.7982, 0.4963, 0.6766], ["O", 0.6611, 0.399, 0.3007], ["O", 0.9713, 0.7095, 0.8915], ["Zr", 0.0133, 0.2705, 0.4442], ["O", 0.5357, 0.9098, 0.4537], ["O", 0.7249, 0.4956, 0.908], ["O", 0.319, 0.7696, 0.5959], ["O", 0.7202, 0.0556, 0.6662], ["O", 0.3742, 0.4397, 0.5062], ["O", 0.8745, 0.5839, 0.5856], ["O", 0.0539, 0.6362, 0.4246], ["O", 0.8715, 0.342, 0.7825], ["Si", 0.7744, 0.4448, 0.6189], ["O", 0.2223, 0.2758, 0.6991], ["O", 0.3954, 0.3872, 0.2614], ["O", 0.62, 0.9099, 0.5644], ["O", 0.6646, 0.2389, 0.7306], ["O", 0.6874, 0.2599, 0.5257], ["O", 0.7823, 0.0177, 0.7686], ["O", 0.2804, 0.2592, 0.5871], ["Si", 0.763, 0.4249, 0.8626], ["Zr", 0.5204, 0.1946, 0.7799], ["O", 0.9477, 0.8866, 0.7509], ["O", 0.8521, 0.8251, 0.4744], ["Zr", 0.1654, 0.8723, 0.3438], ["O", 0.9865, 0.0587, 0.446], ["O", 0.4315, 0.9973, 0.7861], ["O", 0.035, 0.7864, 0.5324], ["Zr", 0.4506, 0.8686, 0.5289], ["O", 0.1805, 0.5002, 0.4484], ["Si", 0.9041, 0.5076, 0.4376], ["Zr", 0.4611, 0.2595, 0.3129], ["O", 0.5087, 0.1425, 0.4536], ["O", 0.3496, 0.0427, 0.3405], ["Si", 0.5025, 0.592, 0.4941], ["Zr", 0.2252, 0.6214, 0.382], ["O", 0.9678, 0.0093, 0.6596], ["Zr", 0.9753, 0.7672, 0.8188], ["O", 0.3864, 0.6038, 0.8572], ["O", 0.4002, 0.3511, 0.3623], ["O", 0.1031, 0.3048, 0.5209], ["Zr", 0.5977, 0.8202, 0.4037], ["O", 0.8265, 0.3383, 0.612], ["Si", 0.9473, 0.3376, 0.8349], ["O", 0.124, 0.185, 0.2308], ["O", 0.3587, 0.1864, 0.7513], ["O", 0.8736, 0.3816, 0.8781], ["Si", 0.5995, 0.6666, 0.684], ["O", 0.9335, 0.1936, 0.8455], ["Zr", 0.2772, 0.5549, 0.7976], ["Zr", 0.1036, 0.6872, 0.5763], ["O", 0.8285, 0.5626, 0.4743], ["O", 0.2327, 0.5099, 0.7125], ["O", 0.0967, 0.3415, 0.6347], ["O", 0.828, 0.547, 0.8192], ["Zr", 0.3255, 0.646, 0.6459], ["O", 0.9346, 0.9038, 0.8476], ["O", 0.6498, 0.0169, 0.3631], ["O", 0.2856, 0.8637, 0.4103], ["Si", 0.2514, 0.3266, 0.3729], ["O", 0.5316, 0.7556, 0.6634], ["O", 0.5694, 0.6517, 0.4409], ["Zr", 0.0296, 0.0722, 0.2903], ["Si", 0.9278, 0.8713, 0.6908], ["O", 0.5848, 0.2227, 0.3635], ["O", 0.058, 0.5048, 0.5549], ["O", 0.2304, 0.0374, 0.4766], ["O", 0.5361, 0.531, 0.6525], ["O", 0.4234, 0.733, 0.3697], ["O", 0.79, 0.2576, 0.3128], ["Si", 0.1334, 0.3541, 0.6933], ["Si", 0.2874, 0.8629, 0.7765], ["O", 0.8475, 0.1444, 0.4912], ["O", 0.2221, 0.4479, 0.3568], ["O", 0.887, 0.113, 0.5839], ["O", 0.4273, 0.6755, 0.5106], ["O", 0.3352, 0.532, 0.5961], ["O", 0.3704, 0.4158, 0.7788], ["O", 0.8179, 0.8427, 0.5699], ["O", 0.0355, 0.8705, 0.4033], ["Zr", 0.8888, 0.001, 0.5185], ["Zr", 0.483, 0.0307, 0.3967], ["Zr", 0.9483, 0.0492, 0.8055], ["O", 0.2313, 0.8533, 0.7187], ["Si", 0.798, 0.1315, 0.3385], ["Si", 0.9195, 0.907, 0.4211], ["O", 0.173, 0.8578, 0.8138], ["O", 0.6209, 0.3915, 0.6011], ["O", 0.5722, 0.6379, 0.7442], ["O", 0.4521, 0.0387, 0.5421], ["Zr", 0.868, 0.294, 0.5428], ["O", 0.5934, 0.573, 0.8351], ["O", 0.0759, 0.0689, 0.5444], ["O", 0.3875, 0.1647, 0.247], ["O", 0.4521, 0.2705, 0.5223], ["O", 0.6045, 0.4225, 0.759], ["O", 0.1652, 0.7049, 0.3279], ["O", 0.8273, 0.4452, 0.3835], ["O", 0.1503, 0.1898, 0.3408], ["O", 0.1188, 0.6499, 0.6554], ["O", 0.9976, 0.2656, 0.7244], ["O", 0.6258, 0.2959, 0.8417], ["O", 0.0117, 0.8037, 0.6665], ["O", 0.0605, 0.9174, 0.2947], ["Zr", 0.2488, 0.2082, 0.5022], ["O", 0.2344, 0.7495, 0.5102], ["Si", 0.5401, 0.5096, 0.7796], ["H", 0.3126, 0.3208, 0.2443], ["H", 0.373, 0.4454, 0.2803], ["H", 0.0815, 0.2137, 0.2062], ["H", 0.3533, 0.0698, 0.2428], ["H", 0.625, 0.5343, 0.8607], ["H", 0.017, 0.7842, 0.9144], ["H", 0.8063, 0.5852, 0.9131], ["H", 0.4749, 0.615, 0.863]]}, "structure_after_r2scan": {"lattice_angstrom": [[11.424, 0.0, 0.0], [-5.712, 9.894, 0.0], [0.0, 0.0, 26.57]], "sites_fractional": [["W", 0.0994, 0.6795, 0.0692], ["Se", 0.7662, 0.3463, 0.0067], ["Se", 0.7657, 0.346, 0.1323], ["W", 0.266, 0.0134, 0.0687], ["Se", 0.9316, 0.6795, 0.0073], ["Se", 0.9326, 0.6799, 0.1322], ["W", 0.0997, 0.1799, 0.0688], ["Se", 0.7658, 0.8464, 0.0063], ["Se", 0.7663, 0.847, 0.1323], ["W", 0.2659, 0.5138, 0.0686], ["Se", 0.9324, 0.1801, 0.0062], ["Se", 0.9327, 0.1802, 0.1315], ["W", 0.4328, 0.8468, 0.0689], ["Se", 0.0988, 0.5133, 0.0058], ["Se", 0.0999, 0.5134, 0.132], ["W", 0.433, 0.3468, 0.0689], ["Se", 0.0989, 0.0129, 0.0059], ["Se", 0.1, 0.0134, 0.1317], ["W", 0.5993, 0.6801, 0.0695], ["Se", 0.2662, 0.3468, 0.0058], ["Se", 0.267, 0.3479, 0.131], ["W", 0.7656, 0.0129, 0.0691], ["Se", 0.4334, 0.6804, 0.006], ["Se", 0.432, 0.6799, 0.1319], ["W", 0.5996, 0.1796, 0.0691], ["Se", 0.2655, 0.8461, 0.006], ["Se", 0.2662, 0.8471, 0.1318], ["W", 0.7649, 0.5123, 0.0696], ["Se", 0.4333, 0.1802, 0.0059], ["Se", 0.4329, 0.1799, 0.1315], ["W", 0.9326, 0.8471, 0.0693], ["Se", 0.599, 0.5141, 0.0067], ["Se", 0.5985, 0.5127, 0.1324], ["W", 0.933, 0.3472, 0.0692], ["Se", 0.5996, 0.0132, 0.0061], ["Se", 0.599, 0.013, 0.132], ["O", 0.8666, 0.0609, 0.2997], ["Zr", 0.7466, 0.9238, 0.6227], ["Zr", 0.0931, 0.1625, 0.6086], ["O", 0.3116, 0.7276, 0.7739], ["O", 0.9201, 0.2033, 0.3835], ["Si", 0.0984, 0.7335, 0.6974], ["Zr", 0.2368, 0.5063, 0.5215], ["O", 0.7717, 0.7739, 0.6763], ["O", 0.8072, 0.8667, 0.3834], ["Si", 0.7341, 0.3346, 0.342], ["Zr", 0.4801, 0.4168, 0.5859], ["Zr", 0.1608, 0.8319, 0.4662], ["O", 0.6172, 0.5825, 0.5365], ["O", 0.9285, 0.3836, 0.4688], ["Zr", 0.8329, 0.6753, 0.5315], ["O", 0.2141, 0.2734, 0.4328], ["O", 0.1191, 0.4478, 0.8274], ["Si", 0.5395, 0.1747, 0.5146], ["Zr", 0.805, 0.1542, 0.7264], ["Si", 0.2787, 0.2492, 0.7558], ["Zr", 0.8154, 0.4543, 0.748], ["O", 0.0048, 0.6485, 0.7457], ["O", 0.1519, 0.1722, 0.7915], ["O", 0.8108, 0.4969, 0.6776], ["O", 0.6641, 0.3893, 0.3029], ["O", 0.0053, 0.6942, 0.8879], ["Zr", 0.022, 0.2662, 0.4454], ["O", 0.5467, 0.8998, 0.4539], ["O", 0.7343, 0.4893, 0.9082], ["O", 0.3334, 0.7617, 0.5954], ["O", 0.7263, 0.0479, 0.6662], ["O", 0.3837, 0.4315, 0.506], ["O", 0.8877, 0.5785, 0.586], ["O", 0.0607, 0.6301, 0.4258], ["O", 0.8852, 0.3379, 0.7821], ["Si", 0.7871, 0.4418, 0.6203], ["O", 0.232, 0.2688, 0.6993], ["O", 0.4067, 0.3877, 0.2646], ["O", 0.6406, 0.9058, 0.5616], ["O", 0.6776, 0.2372, 0.7306], ["O", 0.6992, 0.2551, 0.5278], ["O", 0.7948, 0.0119, 0.7679], ["O", 0.2899, 0.2517, 0.5864], ["Si", 0.7783, 0.4229, 0.8631], ["Zr", 0.5334, 0.1913, 0.7802], ["O", 0.9612, 0.8844, 0.7503], ["O", 0.8588, 0.8176, 0.4748], ["Zr", 0.1733, 0.8674, 0.3436], ["O", 0.9906, 0.051, 0.4466], ["O", 0.4502, 0.9937, 0.7826], ["O", 0.0458, 0.7804, 0.5324], ["Zr", 0.4663, 0.8632, 0.5287], ["O", 0.1895, 0.4957, 0.45], ["Si", 0.9111, 0.501, 0.4389], ["Zr", 0.4641, 0.252, 0.3156], ["O", 0.5189, 0.1296, 0.4558], ["O", 0.3587, 0.0356, 0.3433], ["Si", 0.5125, 0.5832, 0.4941], ["Zr", 0.2351, 0.6188, 0.383], ["O", 0.9734, 0.0024, 0.6584], ["Zr", 0.9951, 0.7617, 0.8199], ["O", 0.4087, 0.6181, 0.8506], ["O", 0.4107, 0.3469, 0.3661], ["O", 0.1116, 0.3001, 0.5224], ["Zr", 0.6085, 0.8114, 0.403], ["O", 0.8386, 0.3342, 0.6143], ["Si", 0.9617, 0.3337, 0.8346], ["O", 0.124, 0.1928, 0.2298], ["O", 0.369, 0.1804, 0.7523], ["O", 0.89, 0.3806, 0.8775], ["Si", 0.6096, 0.6605, 0.6849], ["O", 0.9442, 0.1879, 0.8449], ["Zr", 0.2899, 0.5548, 0.7943], ["Zr", 0.1165, 0.6835, 0.5767], ["O", 0.8353, 0.5564, 0.4753], ["O", 0.2441, 0.5029, 0.7112], ["O", 0.111, 0.3377, 0.6333], ["O", 0.8392, 0.543, 0.8187], ["Zr", 0.3382, 0.6393, 0.6459], ["O", 0.9456, 0.8922, 0.848], ["O", 0.6615, 0.0113, 0.3642], ["O", 0.2945, 0.8519, 0.411], ["Si", 0.2603, 0.3217, 0.3741], ["O", 0.5431, 0.75, 0.6634], ["O", 0.5793, 0.6435, 0.441], ["Zr", 0.044, 0.0719, 0.2879], ["Si", 0.938, 0.867, 0.6907], ["O", 0.5916, 0.2138, 0.3654], ["O", 0.0711, 0.5008, 0.5565], ["O", 0.2411, 0.0304, 0.4764], ["O", 0.5468, 0.525, 0.6533], ["O", 0.4337, 0.729, 0.3697], ["O", 0.7964, 0.2504, 0.314], ["Si", 0.144, 0.3475, 0.6922], ["Si", 0.302, 0.8642, 0.7733], ["O", 0.8567, 0.1407, 0.4921], ["O", 0.232, 0.4439, 0.3588], ["O", 0.8969, 0.1085, 0.5843], ["O", 0.4384, 0.6675, 0.5113], ["O", 0.3503, 0.5251, 0.5964], ["O", 0.3794, 0.409, 0.7791], ["O", 0.8307, 0.8357, 0.571], ["O", 0.0453, 0.8652, 0.4041], ["Zr", 0.8915, 0.9928, 0.5184], ["Zr", 0.4934, 0.0223, 0.3974], ["Zr", 0.957, 0.039, 0.8069], ["O", 0.2409, 0.8605, 0.7168], ["Si", 0.809, 0.1269, 0.3396], ["Si", 0.9281, 0.8999, 0.4216], ["O", 0.1935, 0.8623, 0.8129], ["O", 0.6339, 0.3887, 0.6019], ["O", 0.5799, 0.6318, 0.745], ["O", 0.4667, 0.0318, 0.545], ["Zr", 0.8806, 0.2896, 0.5449], ["O", 0.6018, 0.5647, 0.836], ["O", 0.0821, 0.0629, 0.5432], ["O", 0.3693, 0.1544, 0.2526], ["O", 0.4622, 0.2614, 0.5231], ["O", 0.615, 0.4183, 0.7589], ["O", 0.1737, 0.699, 0.3289], ["O", 0.8335, 0.4364, 0.3852], ["O", 0.1627, 0.1873, 0.3403], ["O", 0.1338, 0.65, 0.656], ["O", 0.0063, 0.2601, 0.7219], ["O", 0.6426, 0.293, 0.841], ["O", 0.0193, 0.7974, 0.6659], ["O", 0.0748, 0.9161, 0.2947], ["Zr", 0.2592, 0.1999, 0.5022], ["O", 0.2467, 0.7451, 0.5108], ["Si", 0.5491, 0.5032, 0.7806], ["H", 0.3268, 0.3294, 0.2445], ["H", 0.3905, 0.4541, 0.2807], ["H", 0.0804, 0.2333, 0.2112], ["H", 0.3482, 0.064, 0.2445], ["H", 0.6349, 0.5283, 0.862], ["H", 0.071, 0.7506, 0.9126], ["H", 0.8133, 0.5749, 0.918], ["H", 0.4946, 0.6302, 0.8615]]}, "definitions": "The barrier for holes is the channel's valence edge less the insulator's, and that for electrons is the insulator's conduction edge less the channel's. By our own rule, the glass's valence edge passes over one filled level for every 20 anions, which in oxides usually puts it 0.2 to 0.7 eV under the highest, and with nitrogen can put it further. Its conduction edge passes over up to as many empty levels that are spread over fewer than ten atoms.", "run_times": ["r²SCAN and HSE06 on the channel in our DFT code, 2 runs (3 to 12 atoms): 24 to 45 s each on 16 vCPUs (AMD EPYC, Intel Xeon).", "melt, quench and vibrations of the glass with PET-MAD, 6 runs (105 atoms): 1,181 to 1,304 s each on 4 vCPUs (Intel Xeon).", "r²SCAN relaxation of the glass in our DFT code, 6 runs (105 atoms): 92 to 478 s each on 16 vCPUs (AMD EPYC, Intel Xeon).", "levels of the glass in our DFT code, once with HSE06 and twice with dielectric-dependent PBE0, 6 runs (105 atoms): 206 to 408 s each on 16 vCPUs (AMD EPYC, Intel Xeon).", "melt and quench of the film with PET-MAD, 16 runs (138 atoms): 1,453 to 2,209 s each on 4 vCPUs (AMD EPYC, Intel Xeon).", "relaxation of the sheet on the film with PET-MAD and D3, 16 runs (174 atoms): 451 to 683 s each on 4 vCPUs (AMD EPYC).", "r²SCAN+rVV10 relaxation of the stack in our DFT code, 16 runs (174 atoms): 61 to 238 s each on 16 vCPUs (AMD EPYC, Intel Xeon)."]}